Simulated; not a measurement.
{"material": "P6₃/mmc Mo₂GaC(10-10) on Fm-3m NdTe(100)", "family": "joints between two conductors", "design": {"substrate": "NdTe", "film": "Mo2GaC", "fit": 1}, "method": "One abrupt interface between two stoichiometric slabs in vacuum, at 0 K, with the film strained to the substrate. Indices are on the axes of each space group's standard setting. Each crystal was relaxed beforehand in r²SCAN+rVV10 in VASP. The learned potential PET-MAD ranked its faces and endings, and with D3 chose the arrangement, and but for magnetic metals and some other magnets set the film's thinning and inner displacements and each slab's far face, which DFT holds as they are. r²SCAN+rVV10 in our DFT code (PAW, 480 eV, dipole correction) relaxed up to 6 Å on each side of the interface, and the same atoms of each slab alone, for up to three pairs of endings. The values are those of the pair with the highest work of separation less the cost of its two cuts, which is the potential's less what the bare slabs gain in DFT.", "check_against_measurements": {"summary": "The works were compared with published values for 30 pairs. The 6 pairs of solid elements, whose values rest on estimated surface energies, were 0.27 J/m² off (root mean square), but the 24 of a metal on a carbide, nitride or boride, mostly measured as liquid drops and then raised by 28% (the median by which the solid metals' calculated surface energies exceed their liquids' measured surface tensions), were 1.3 J/m² too high on average, and their differences hardly beat predicting none (1.15 against 1.26 J/m²). The work functions of 41 faces, nearly all of elements, were 0.31 eV off, and 0.11 eV too low on average. Works between other compounds, and the distance, are unchecked. About a fifth of the library was added after this comparison: most of its magnets, ordered alloys and semimetals, every crystal of over 24 atoms, and those with Pr, Nd or a noble gas.", "properties": {"work of separation": {"bar": "missed, with an error in a change of 1.18 J/m², against a bar of 0.45 and 1.44 for predicting no change", "least_change_taken_as_resolved": "1.45 J/m²"}, "contact potential": {"bar": "missed, with an error in a change of 0.41 eV, against a bar of 0.30 and 0.82 for predicting no change", "least_change_taken_as_resolved": "0.45 eV"}}}, "warnings": ["The 4f electrons of Nd are held in the core, as for a trivalent atom, by pslibrary's PAW files with an added f projector that was set by agreement with VASP.", "Nothing tests how far the two crystals would react in time, or whether this interface could be grown. Other faces, endings or oxygen contents can give very different values."], "caution": "Some of these results are doubtful; see the notes after them.", "substrate": {"formula": "NdTe", "space_group": "Fm-3m", "lattice_lengths_A": [6.339, 6.339, 6.339], "face": "(100)", "cells_in_the_ending": 1, "outer_planes_before_relaxing": "NdTe, NdTe at 3.2 Å", "on_the_relaxed_bare_face": "each element's outermost atom lies at a depth of 0.0 Å for Te and 0.6 Å for Nd", "bare_work_function_eV": 3.13}, "film": {"formula": "Mo2GaC", "space_group": "P6_3/mmc", "lattice_lengths_A": [3.046, 3.046, 13.104], "face": "(10-10)", "cells_in_the_ending": 1, "outer_planes_before_relaxing": "Ga, Mo₂ at 0.9 Å, C₂ at 1.8 Å, Mo₂Ga at 2.6 Å", "on_the_relaxed_bare_face": "each element's outermost atom lies at a depth of 0.0 Å for Ga, 1.0 Å for Mo and 1.4 Å for C", "note": "The lattice lengths are the unstrained crystal's, and the bare levels the strained film's.", "bare_work_function_eV": 4.24}, "fit": "2 cells of Mo₂GaC(10-10) on 4 of NdTe(100), with [1-210] along [001], in 80.4 Å² and 112 atoms; the film is strained by +4.0% and −3.2% in the plane and +0.3% along its normal", "values": {"work_of_separation_J_per_m2": 1.33, "shortest_distance_across_A": 2.54, "contact_potential_eV": 1.11}, "standard_errors": {}, "definitions": {"work_of_separation_J_per_m2": "The energy to part the interface into two relaxed slabs, with the film still strained.", "shortest_distance_across_A": "The shortest distance between an atom of the substrate and one of the film.", "contact_potential_eV": "The film's work function less the substrate's, on the bare faces that join."}, "search": ["the learned potential PET-MAD, with D3's dispersion, relaxed 32 placings, and has a work of separation of 1.49 J/m² for this one", "NdTe ends, before relaxing and in one cell of its face, in NdTe, NdTe at 3.2 Å", "Mo₂GaC ends, before relaxing and in one cell of its face, in Ga, Mo₂ at 0.9 Å, C₂ at 1.8 Å, Mo₂Ga at 2.6 Å", "the potential has no spin, and was given La in place of Nd"], "other_endings": [], "bonding": "shortest distance across 2.54 Å (C–Nd, the film's atom first); contacts within 1.17 times their covalent radii and 0.7 Å of both atoms' shortest: C–Nd 2.5 per nm² at 2.54 Å, Mo–Te 2.5 per nm² at 2.93–2.94 Å, Ga–Te 2.5 per nm² at 3.03–3.04 Å, Mo–Nd 5.0 per nm² at 3.05–3.60 Å, Ga–Nd 2.5 per nm² at 3.12 Å", "structure": {"cell_A": [[4.482, 4.482, 0.0], [-8.965, 8.965, 0.0], [0.0, 0.0, 40.32]], "symbols": "Nd Te Nd Te Nd Te Nd Te Nd Te Nd Te Nd Te Nd Te Nd Te Nd Te Nd Te Nd Te Nd Te Nd Te Nd Te Nd Te Ga Mo Mo C C Mo Mo Ga Mo Mo Ga C C Mo Mo Ga Mo Mo Ga C C Mo Mo Ga Mo Mo Ga C C Mo Mo Ga Mo Mo Ga C C Mo Mo Ga Ga Mo Mo C C Mo Mo Ga Mo Mo Ga C C Mo Mo Ga Mo Mo Ga C C Mo Mo Ga Mo Mo Ga C C Mo Mo Ga Mo Mo Ga C C Mo Mo Ga", "substrate_atoms": 32, "positions_from_the_learned_potential_A": [[-2.24, 6.72, 7.81], [-4.48, 4.48, 7.36], [0.0, 8.96, 10.72], [-2.24, 6.72, 10.9], [-2.29, 6.68, 14.05], [-0.02, 8.9, 14.04], [-4.44, 4.53, 17.31], [-1.95, 6.48, 17.21], [-6.72, 6.72, 7.81], [-4.48, 8.96, 7.36], [-4.48, 8.96, 10.72], [-2.24, 11.2, 10.9], [-2.27, 11.13, 14.01], [-4.54, 8.93, 14.0], [-4.4, 8.81, 17.23], [-2.48, 11.31, 17.17], [-6.72, 11.21, 7.81], [-8.96, 8.96, 7.36], [-4.48, 13.44, 10.72], [-6.72, 11.2, 10.9], [2.24, 2.27, 14.09], [-8.93, 8.96, 14.11], [0.14, 0.28, 18.24], [2.36, 2.4, 17.32], [-2.24, 2.24, 7.81], [0.0, 4.48, 7.36], [0.0, 4.48, 10.72], [2.24, 6.72, 10.9], [-2.18, 2.23, 14.11], [0.02, 4.51, 14.04], [0.37, 4.76, 18.87], [-2.04, 2.4, 17.4], [1.5, 4.46, 32.97], [-0.95, 4.67, 31.86], [1.71, 2.01, 31.87], [-5.21, 11.17, 31.42], [-0.75, 6.71, 31.42], [-2.61, 6.33, 30.44], [-5.59, 9.31, 30.44], [0.38, 3.34, 30.11], [-2.22, 3.69, 29.47], [0.74, 0.74, 29.47], [-5.22, 6.7, 29.81], [-6.26, 9.98, 28.67], [-1.95, 5.66, 28.66], [-1.59, 7.54, 27.73], [-4.38, 10.34, 27.74], [1.5, 4.46, 27.72], [-1.06, 4.78, 26.88], [1.82, 1.89, 26.88], [-4.1, 7.82, 26.91], [-5.22, 11.18, 26.01], [-0.74, 6.7, 26.01], [-2.66, 6.37, 25.13], [-5.54, 9.27, 25.14], [0.38, 3.34, 25.11], [-2.15, 3.62, 24.29], [0.68, 0.8, 24.28], [-5.22, 6.7, 24.31], [-6.42, 10.15, 23.33], [-1.79, 5.52, 23.37], [-1.5, 7.42, 22.45], [-4.47, 10.43, 22.47], [1.53, 4.48, 22.44], [-1.01, 4.7, 21.69], [1.78, 1.98, 21.6], [-4.16, 7.73, 21.88], [-7.59, 9.06, 20.58], [-2.8, 4.31, 20.63], [-2.54, 6.28, 20.0], [-5.55, 9.32, 20.14], [-5.12, 6.72, 19.49], [-0.74, 2.22, 32.97], [1.29, 6.91, 31.86], [3.95, 4.25, 31.87], [-7.45, 8.93, 31.42], [-3.0, 4.47, 31.42], [-0.37, 8.58, 30.44], [-3.35, 11.55, 30.44], [2.62, 5.58, 30.11], [0.03, 5.93, 29.47], [2.98, 2.98, 29.47], [-2.98, 8.95, 29.81], [-4.02, 12.22, 28.67], [0.3, 7.9, 28.66], [-3.83, 5.3, 27.73], [-6.62, 8.09, 27.74], [-0.74, 2.22, 27.72], [1.18, 7.02, 26.88], [4.06, 4.13, 26.88], [-1.86, 10.06, 26.91], [-7.46, 8.94, 26.01], [-2.98, 4.46, 26.01], [-0.42, 8.61, 25.13], [-3.3, 11.51, 25.14], [2.62, 5.58, 25.11], [0.08, 5.87, 24.28], [2.93, 3.04, 24.27], [-2.99, 8.93, 24.25], [-4.17, 12.36, 23.34], [0.44, 7.74, 23.35], [-3.7, 5.19, 22.51], [-6.75, 8.23, 22.47], [-0.74, 2.18, 22.44], [1.25, 6.98, 21.65], [4.03, 4.15, 21.58], [-1.78, 10.15, 21.91], [-5.32, 11.34, 20.59], [-0.55, 6.52, 20.61], [-0.36, 8.6, 20.2], [-3.26, 11.46, 20.06], [-2.93, 8.87, 19.91]], "relaxed_positions_A": [[-2.24, 6.72, 7.81], [-4.48, 4.48, 7.36], [0.0, 8.96, 10.72], [-2.24, 6.72, 10.9], [-2.21, 6.73, 14.05], [0.01, 8.97, 13.96], [-4.19, 4.34, 17.13], [-2.02, 6.62, 17.15], [-6.72, 6.72, 7.81], [-4.48, 8.96, 7.36], [-4.48, 8.96, 10.72], [-2.24, 11.2, 10.9], [-2.24, 11.24, 14.05], [-4.47, 8.98, 13.96], [-4.62, 9.3, 17.13], [-2.33, 11.45, 17.16], [-6.72, 11.21, 7.81], [-8.96, 8.96, 7.36], [-4.48, 13.44, 10.72], [-6.72, 11.2, 10.9], [2.25, 2.31, 14.06], [-8.92, 9.0, 13.97], [0.37, 0.3, 18.55], [2.31, 2.66, 17.21], [-2.24, 2.24, 7.81], [0.0, 4.48, 7.36], [0.0, 4.48, 10.72], [2.24, 6.72, 10.9], [-2.18, 2.25, 14.06], [0.03, 4.52, 13.97], [0.31, 4.89, 18.55], [-1.83, 2.33, 17.2], [1.66, 3.91, 32.9], [-0.79, 4.12, 31.8], [1.87, 1.46, 31.81], [-5.05, 10.62, 31.36], [-0.59, 6.17, 31.36], [-2.45, 5.79, 30.38], [-5.43, 8.76, 30.38], [0.54, 2.79, 30.05], [-2.05, 3.15, 29.4], [0.9, 0.19, 29.41], [-5.06, 6.16, 29.75], [-6.1, 9.43, 28.61], [-1.78, 5.11, 28.6], [-1.42, 7.0, 27.67], [-4.22, 9.79, 27.68], [1.66, 3.91, 27.66], [-0.9, 4.23, 26.82], [1.98, 1.34, 26.82], [-3.94, 7.27, 26.85], [-5.06, 10.63, 25.95], [-0.58, 6.15, 25.95], [-2.5, 5.82, 25.07], [-5.38, 8.72, 25.08], [0.54, 2.79, 25.05], [-1.99, 3.08, 24.22], [0.83, 0.25, 24.22], [-5.06, 6.15, 24.19], [-6.26, 9.6, 23.27], [-1.64, 4.95, 23.28], [-1.33, 6.89, 22.43], [-4.32, 9.88, 22.44], [1.66, 3.92, 22.28], [-0.89, 4.2, 21.55], [1.98, 1.39, 21.54], [-3.92, 7.26, 21.75], [-7.36, 8.47, 20.62], [-2.7, 3.81, 20.52], [-2.5, 5.83, 19.94], [-5.35, 8.72, 20.05], [-5.04, 6.19, 19.49], [-0.58, 1.67, 32.9], [1.45, 6.36, 31.8], [4.11, 3.71, 31.81], [-7.29, 8.38, 31.36], [-2.83, 3.92, 31.36], [-0.21, 8.03, 30.38], [-3.19, 11.0, 30.38], [2.78, 5.03, 30.05], [0.19, 5.39, 29.4], [3.14, 2.43, 29.41], [-2.82, 8.4, 29.75], [-3.85, 11.67, 28.61], [0.46, 7.36, 28.6], [-3.66, 4.76, 27.67], [-6.46, 7.55, 27.68], [-0.58, 1.67, 27.66], [1.34, 6.48, 26.82], [4.22, 3.58, 26.82], [-1.7, 9.51, 26.85], [-7.3, 8.39, 25.95], [-2.82, 3.91, 25.95], [-0.26, 8.07, 25.07], [-3.14, 10.96, 25.08], [2.78, 5.03, 25.05], [0.24, 5.32, 24.22], [3.07, 2.5, 24.22], [-2.82, 8.39, 24.19], [-4.01, 11.81, 23.28], [0.63, 7.19, 23.27], [-3.57, 4.66, 22.44], [-6.56, 7.65, 22.43], [-0.56, 1.67, 22.28], [1.39, 6.47, 21.54], [4.2, 3.6, 21.55], [-1.71, 9.54, 21.75], [-5.16, 10.75, 20.52], [-0.5, 6.1, 20.62], [-0.26, 8.11, 20.05], [-3.13, 10.95, 19.94], [-2.79, 8.4, 19.49]], "largest_force_eV_per_A": 0.07}, "notes_on_the_results": {"warnings": ["The joined cell has rearranged, moving an atom of Nd in NdTe by 1.4 Å, and another search could end elsewhere."]}, "run_times": ["structure search with the learned potential PET-MAD and D3 (112 atoms): 108 s on 16 vCPUs (Intel Xeon).", "r²SCAN+rVV10 relaxation of a slab in our DFT code, 4 runs (32 to 112 atoms): 88 to 1,731 s each on 16 vCPUs (Intel Xeon).", "r²SCAN+rVV10 single point of a slab in our DFT code (112 atoms): 169 s on 60 vCPUs (Intel Xeon).", "r²SCAN+rVV10 single point of a slab in our DFT code, 2 runs (32 to 80 atoms): 97 to 165 s each on 16 vCPUs (Intel Xeon)."]}